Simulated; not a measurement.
{"film": "amorphous In–Ga oxide (In:Ga = 1:1)", "defect": "two H in an oxygen vacancy", "method": "Plane-wave PAW DFT in VASP 6.6.1, with the potentials In_d, Ga_d_GW, Zn, O and H, at 450 eV, in a periodic amorphous cell of about 72 metal atoms, made self-consistent at the one k-point (¼, ¼, ¼). Each run begins with a rough one in PBEsol, which in a charged cell gives a BRMIX warning, as it starts from neutral atoms. Every run is a single point at a structure that r²SCAN relaxed in our DFT code, in a cell that a learned potential had quenched. A defect's structure is a minimum from a search about one site. It needn't be the lowest there, nor its charge the stable one. The cell has one defect for about 100 O, and a uniform background cancels any charge. Its O are matched to the perfect film's by the least movement, which also names any vacant site, and a distance from the defect is from the nearest of that site and its H. r²SCAN and LAK are meta-GGAs, and HSE06 is a screened hybrid. A shift is a core electron's binding energy, as XPS sees it, less its element's mean in the perfect cell. An initial-state shift has no hole, and is that of the depth of r²SCAN's 1s level, for the metals too. A shift with the hole comes from the cost in total energy of taking an electron from one atom's O 1s, In 3d, Ga 2p or Zn 2p shell and out of the cell, while the valence electrons relax, without spin, and the atoms and the other core electrons are held. That cost less the 1s level's depth is set against its mean over eight O, or two atoms of that metal, drawn at random from the perfect cell, and the difference is added to the initial-state shift. A defect's cell is aligned with the perfect one on the levels of the half of the atoms that lie furthest from the defect. The atoms described are any hydroxyl's O, the nearest metal to any H on metal and, where electrons are trapped, the nearby metal or pair of metals whose spheres gain most s electrons in r²SCAN. Beside an H, those must also match the metals that hold the electrons in our DFT code. If that leaves no O or no metal, the most changed one is added, which is that within 4 Å whose 1s level the defect moves most, up or down. In, Ga and Zn count as bonded to O within 2.65, 2.35 and 2.5 Å, and to H within 2.45, 2.2 and 2.25, and H to O within 1.3.", "film's_making": "The film is modelled by 8 cubic, periodic and stoichiometric cells of 180 atoms, with no surface and no hydrogen of their own. A learned potential cooled each from a melt, at 10 K/ps from 1,900 to 700 K, at no pressure. r²SCAN relaxed the cells to zero pressure, though a cube keeps a shear stress of about 1 GPa, and aged them: it put a vacancy (neutral, and +2) or a proton at each O, or a hydride beside each metal atom, relaxed, undid that and relaxed again, and kept any form that was over 0.04 eV lower with no O–O or metal–metal bond. A wider search can still find lower ones. A sputtered or ALD film isn't made so, and its structure may differ.", "known_errors": "An initial-state shift can have the wrong sign beside a defect: in our first 450 or so defects, r²SCAN's hole added 0.4 to 1.0 eV at a hydroxyl, and took 0.3 to 1.0 eV from a metal with trapped electrons, 0.2 ± 0.1 from a hydride's metal and 0.1 ± 0.2 from an O beside a vacancy. Beside a charged defect that was alone, with no free carriers, the shifts would be roughly 0.2 eV higher for each positive charge and lower for each negative one, which can be 100% of them, and that isn't added. The few drawn atoms leave the zero of the shifts with a hole unsure by about 0.04 eV, or 8% of a shift of 0.5 eV. In five defects' cells, a cutoff of 600 eV or four k-points moved r²SCAN's shifts by at most 0.01 eV, or 2% of their mean size. Between gases, such shifts were within about 5% of those of PySCF with all electrons, though each metal had only two or three gases. No larger cell was tried, and no second code has repeated a film.", "lab_check": "Against hydroxyls' measured O 1s shifts in eight crystalline hydroxides and oxyhydroxides, r²SCAN's were 14% (0.16 eV) off on average, mostly too small, which passes our bar of 25%. LAK's and HSE06's were 12% off. In amorphous InGaZnO₄, ZnGa₂O₄ and ZnAl₂O₄, seven separations of O 1s from a metal's line, less the same in that metal's own oxide, were 92% (0.23 eV) off in r²SCAN, which misses that bar, though the sources themselves scatter by 0.1 to 0.3 eV. The shifts of metal–metal bonds in GaSe and InSe had the right sign and were 33% too small, but are too few for a test. No shift at a vacancy or a hydride was checked.", "series": "XPS shifts: pairs of H in oxygen vacancies in amorphous In–Ga oxide (In:Ga = 1:1)", "cell": {"name": "cell 3, site 111", "atoms_with_no_defect": "In36 Ga36 O108", "side_Å": 13.2, "film's_density_g/cm³": 6.02}, "charge": "0", "hydrogen_is": "two H on metals", "metals_about_the_vacant_site_in_the_perfect_film": "InGa2", "atoms_within_4_Å_of_the_defect_or_described_below,_by_their_numbers_in_this_cell,_xyz_in_Å": "the vacant site: -0.52 1.21 0.62; H 179: 0.00 0.00 0.00; H 180: -0.49 2.08 0.57; Ga 66: -0.92 -0.75 0.99; Ga 54: -0.13 1.99 -1.03; In 13: -1.61 2.17 2.24; O 131: 1.64 1.31 -1.06; O 152: -1.81 4.13 1.19; O 165: -1.77 0.12 2.55; O 167: 0.41 3.75 -1.20; In 31: 1.94 -0.63 -1.65; O 79: -2.15 -1.54 -0.10; In 10: 0.29 4.61 0.69; O 113: -3.15 1.90 0.76; O 83: 0.16 -1.63 2.16; O 169: 0.60 -2.25 -1.75; O 173: -1.30 1.33 -2.27; O 164: 2.13 3.37 1.30; O 94: -0.07 2.66 3.53; O 166: 2.57 -1.91 0.09; Ga 52: -3.38 3.65 0.15; Ga 44: 2.87 2.39 -0.09; In 18: -1.46 -2.85 -1.70; Ga 42: 1.57 -3.36 -0.65; O 106: 0.96 0.01 -3.71; Ga 39: -4.43 0.63 0.44; In 14: 1.82 3.41 3.52", "atoms": [{"line": "O 1s of atom 165", "is": "the most changed O within 4 Å", "neighbours_(and_how_many_O_each_metal_has)": "Ga at 1.97 Å (3 O), Ga at 1.98 Å (6 O), In at 2.08 Å (5 O), Ga at 2.28 Å (5 O)", "from_the_defect_Å": 2.54, "in_the_perfect_film": "Ga at 1.89 Å (6 O), Ga at 1.97 Å (4 O), In at 2.09 Å (6 O), Ga at 2.18 Å (5 O)", "moved_from_there_Å": 0.22, "initial-state_shift_in_r²SCAN_eV": 0.45, "of_which_the_change_from_the_perfect_film_eV": 0.17, "shift_with_the_hole_eV": {"r²SCAN": 0.39, "LAK": 0.4, "HSE06": 0.39}}, {"line": "Ga 2p of atom 66", "is": "the nearest metal to an H on metal", "neighbours": "O at 1.82, 1.82 and 1.97 Å; H at 1.54 Å; nearest metal Ga at 2.91 Å", "from_the_defect_Å": 1.54, "in_the_perfect_film": "O at 1.81, 1.82, 1.84 and 1.97 Å; nearest metal Ga at 2.84 Å", "moved_from_there_Å": 0.28, "initial-state_shift_in_r²SCAN_eV": 0.14, "of_which_the_change_from_the_perfect_film_eV": -0.1, "shift_with_the_hole_eV": {"r²SCAN": 0.04, "LAK": 0.03, "HSE06": 0.03}}, {"line": "Ga 2p of atom 54", "is": "the nearest metal to an H on metal", "neighbours": "O at 1.83, 1.85 and 1.89 Å; H at 1.64 Å; nearest metal In at 3.16 Å", "from_the_defect_Å": 1.64, "in_the_perfect_film": "O at 1.83, 1.84, 1.84 and 1.89 Å; nearest metal Ga at 3.15 Å", "moved_from_there_Å": 0.16, "initial-state_shift_in_r²SCAN_eV": 0.33, "of_which_the_change_from_the_perfect_film_eV": 0.3, "shift_with_the_hole_eV": {"r²SCAN": 0.13, "LAK": 0.12, "HSE06": 0.14}}], "other_atoms_within_4_Å": {"columns": "the atom (and its neighbours), its distance from the defect in Å, its initial-state shift in r²SCAN, and the change in that from the perfect film, in eV", "rows": ["In 13 (5 O and 1 H, was 6 O) 2.02 0.08 0.40", "O 131 (InGa2) 2.35 0.49 0.04", "O 152 (In3Ga) 2.52 0.70 -0.11", "O 167 (In2Ga) 2.60 -0.27 -0.12", "In 31 (5 O) 2.62 0.35 0.01", "O 79 (InGa2) 2.64 -0.01 -0.15", "In 10 (5 O) 2.65 0.43 0.00", "O 113 (InGa2) 2.68 0.11 0.16", "O 83 (InGa2) 2.71 -0.32 -0.12", "O 169 (In2Ga) 2.91 0.09 -0.05", "O 173 (In2Ga) 2.93 0.06 0.02", "O 164 (In3Ga) 3.01 0.20 0.01", "O 94 (In3) 3.05 -0.28 0.09", "O 166 (InGa2) 3.20 0.01 -0.01", "Ga 52 (4 O) 3.32 0.18 0.01", "Ga 44 (4 O) 3.43 0.02 -0.04", "In 18 (5 O) 3.63 -0.16 -0.02", "Ga 42 (4 O) 3.77 -0.08 -0.06", "O 106 (In3Ga) 3.83 0.51 0.06", "Ga 39 (4 O) 3.95 0.08 0.04", "In 14 (6 O) 3.98 -0.29 0.02"]}, "initial-state_shifts_in_r²SCAN_of_the_cell's_107_O": {"mean_change_from_the_perfect_film_of_the_13_within_4_Å_eV": 0.0, "greatest_eV": {"here": 0.76, "at_the_same_sites_in_the_perfect_film": 0.81}, "number_over_+0.8_eV": {"here": 0, "at_the_same_sites_in_the_perfect_film": 1}}, "mean_seconds_for_one_hole_on_16_vCPUs,_with_the_last_two_starting_from_r²SCAN's_orbitals": {"the start in PBEsol": 304, "r²SCAN": 503, "LAK": 689, "HSE06": 3105}, "run_times": ["r²SCAN ground state, with core levels and field gradients, in VASP, 2 runs (180 to 181 atoms): 501 to 869 s each on 16 vCPUs (Intel Xeon).", "single points with a core hole in r²SCAN, then LAK, then HSE06, in VASP, 3 runs (181 atoms): 3,276 to 5,354 s each on 16 vCPUs (AMD EPYC, Intel Xeon).", "LAK ground state, with core levels and field gradients, in VASP (181 atoms): 842 s on 16 vCPUs (Intel Xeon).", "HSE06 ground state, with core levels and field gradients, in VASP (181 atoms): 2,925 s on 16 vCPUs (Intel Xeon)."]}